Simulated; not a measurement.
{"step": "cyclo[CH(SiH2)CHCHCHCH]* → cyclo[CH(SiH)CHCHCHCH]* + H*", "face": "Mo₅Si₃(110)", "about": "Part of a network of reactions for the thermal atomic layer deposition of Mo5Si3 on itself. The slab was cut from the crystal at rev-vdW-DF2's lattice (a = 9.661, c = 4.905 Å), and is 6.8 Å thick, with its lowest 39% of atoms held and Si outermost. In rev-vdW-DF2 it had the lowest surface energy of 18 endings of 3 low-index faces that aren't polar, each in its smallest cell, at chemical potentials midway between those of the film's equilibria with its two neighbouring solids. In rev-vdW-DF2's tests of this slab with Cl, CO and an adatom, a finer k-mesh than the energies' moved an energy of adsorption by up to 0.01 eV (0.7%), a wider cell (where the site was the same) by 0.010 eV (0.5%), and more held layers by 0.11 eV (5.8%), where the percentages are of those energies' mean size.", "method": "Plane-wave PAW DFT in our DFT code. rev-vdW-DF2 made the structures and vibrations, from starts that learned potentials proposed, and r²SCAN+rVV10, optB88-vdW and RPBE are single points on those structures. optB88-vdW is close kin to rev-vdW-DF2, so their agreement shows little, and RPBE has no dispersion, so it binds large fragments too weakly. A star marks what is adsorbed. Each fragment is alone in its cell on a clean face, where a film that grows is crowded and rough. Energies are electronic, with no zero-point energy unless they say so. The slab is Mo30Si24, with its lowest 21 atoms held, in a cell of 1.01 nm² by 25 Å, with a dipole correction. Its k-mesh is 2×2 shifted for structures and 3×3 for energies, which are extrapolated from a Gaussian smearing of 0.2 eV. Each energy had a search for lower electronic states. rev-vdW-DF2's also tested for a magnet, and the other methods have spin only where it found one. Wavenumbers are with the slab held still, so by the reduced mass the stretch of a bond to one of its atoms is too low, by up to about half where that atom is much the lighter. Reactants and products are each at their lowest found, and apart, from runs that aren't among those timed here. Atoms count as bonded within 1.22 times the sum of their covalent radii plus 0.1 Å, and hollows of different stacking aren't told apart.", "search": "The learned potential PET-MAD began 18 scans and 40 guesses with the bonds half made, and refined the lowest, which it also tried at 24 other places. Another learned potential climbed from 32 copies of the lowest tops. DFT tried 2 of the lowest paths, and a lower one may exist. Moves between sites and conformers are taken to be faster than the step. One calculator jumped between all these structures, which is the likely cause of any warning on its trajectory's energy.", "known_errors": ["Against 15 barriers of small molecules on Ru, Rh, Ir and NiAl, derived from measurements (three are those of functionals that match molecular beams, one of them RPBE), the mean absolute error was 0.41 eV (46% of the mean size) in rev-vdW-DF2, 0.50 (55%) in r²SCAN+rVV10, 0.35 (39%) in optB88-vdW and 0.16 (18%) in RPBE. On average rev-vdW-DF2 put the 7 from the gas 0.56 eV (77%) too low, the 5 splittings on the surface 0.29 eV (31%) too low and the 3 recombinations 0.28 eV (22%) too high. In rev-vdW-DF2, 29 differences between them of over 0.2 eV (0.87 on average) were 58% off, and 86% had the right sign. So rev-vdW-DF2 missed our pass mark (0.2 eV and 25%, with differences under 50% off and 85% right in sign). RPBE met it. Trends between faces are barely tested. No measured case had a halogen, a precursor or a large ligand, or was on Mo or a silicide.", "A random 162 steps were searched again on PET-MAD alone, about three times as hard and from another seed. In rev-vdW-DF2 its top was over 0.1 eV lower (about 14% of a typical barrier) in 24, and that much higher in 11. Only 10 of the lower ones were converged saddles that lead to the products, and those were at most 0.5 eV lower.", "As a test of the program alone, VASP made r²SCAN+rVV10 single points on the same structures for 1099 steps of smaller fragments without spin. Its barriers differed from our DFT code's by a mean 0.004 eV (0.6% of their mean size), and by at most 0.03."], "outcome": "The top is a saddle that was converged on DFT's forces, with a negative curvature along its mode. DFT relaxations from its two sides gave the structures before and after it. Those could stop at 0.05 eV/Å, so either may be a shelf and no true minimum.", "top_above_the_reactants_eV": {"rev-vdW-DF2": 0.52, "r²SCAN+rVV10": 0.58, "optB88-vdW": 0.53, "RPBE": 0.49, "range": "0.09 eV, 17% of their mean size (0.06 eV without RPBE)"}, "reaction_energy_eV": {"rev-vdW-DF2": -0.05, "r²SCAN+rVV10": -0.11, "optB88-vdW": -0.03, "RPBE": -0.13, "range": "0.10 eV, of values near zero (0.08 eV without RPBE)", "signs": "too near zero to tell"}, "rates": {"about": "By transition-state theory, at kT/h over the highest in free energy of the top and the two sides, with no tunnelling, diffusion or count of equivalent paths. Where two fragments meet, a constant is per site, and is to be multiplied by both coverages. The adsorbate's atoms vibrate harmonically on a rigid slab, with imaginary modes and those under 50 cm⁻¹ raised to that, which understates the entropy of what is loosely bound.", "°C": [200, 300, 400], "forward": {"rev-vdW-DF2_zero_point_change_to_the_top_eV": -0.05, "rev-vdW-DF2_prefactor_over_the_top_at_300_°C_per_s": "5.2e+12", "log10_rate_constant_per_s": {"rev-vdW-DF2": [7.7, 8.7, 9.3], "r²SCAN+rVV10": [7.1, 8.1, 8.8], "optB88-vdW": [7.6, 8.6, 9.2], "RPBE": [8.0, 8.9, 9.5], "range": [0.9, 0.8, 0.7], "range_without_RPBE": [0.6, 0.6, 0.5]}}, "backward": {"rev-vdW-DF2_zero_point_change_to_the_top_eV": -0.03, "rev-vdW-DF2_prefactor_over_the_top_at_300_°C_per_s": "4.4e+12", "log10_rate_constant_per_s": {"rev-vdW-DF2": [6.9, 7.9, 8.6], "r²SCAN+rVV10": [5.6, 6.9, 7.8], "optB88-vdW": [7.0, 8.0, 8.7], "RPBE": [6.3, 7.4, 8.2], "range": [1.4, 1.1, 0.9], "range_without_RPBE": [1.4, 1.1, 0.9]}}}, "in_rev-vdW-DF2": {"apart": {"cyclo[CH(SiH2)CHCHCHCH]*": "Si to 2 Mo; H to 1 Mo; C to 1 Si (×2)", "H*": "H to 2 Mo", "cyclo[CH(SiH)CHCHCHCH]*": "Si to 1 Mo and 1 Si; C to 1 Si (×2)"}, "along_the_path": {"before": {"eV_against_the_top_on_the_structures_mesh": -0.52, "parting_Si1–H3_Å": 1.64, "bonded": "Si to 2 Mo; H to 1 Mo; C to 1 Si (×2)"}, "top": {"eV_against_the_top_on_the_structures_mesh": 0.0, "parting_Si1–H3_Å": 2.33, "bonded": "Si to 1 Mo and 1 Si; H to 1 Mo; C to 1 Si (×2)"}, "after": {"eV_against_the_top_on_the_structures_mesh": -0.03, "parting_Si1–H3_Å": 2.68, "bonded": "Si to 1 Mo and 1 Si; H to 1 Mo; C to 1 Si (×2)"}}, "at_the_top": {"bonds_to_the_slab_Å": {"Si1–Mo(s)": [2.44], "Si1–Si(s)": [2.56], "H3–Mo(s)": [1.77], "C10–Si(s)": [1.97], "C12–Si(s)": [1.93]}, "own_bonds_Å": {"Si1–H2": 1.5, "Si1–C4": 1.93, "C4–C6": 1.5, "C6–C8": 1.34, "C8–C10": 1.5, "C4–C12": 1.56, "C10–C12": 1.56}, "bader_charge_e": -1.27, "bader_charges_e": {"Si1": 1.44, "C4": -0.61, "C6": -0.05, "C8": -0.05, "C10": -0.56, "C12": -0.59}, "work_function_eV": {"clean": 4.92, "with_it": 4.39}, "d_band_centre_of_the_bonded_atoms_when_clean_eV": -0.32, "largest_move_of_a_slab_atom_Å": 0.21, "wavenumbers_cm-1": "87i 83 134 185 232 315 347 381 440 478 522 563 615 630 718 729 764 787 865 902 924 976 988 1002 1039 1083 1102 1140 1203 1210 1315 1535 1575 2087 2890 2918 2984 3076 3097", "structure_Å": "Si1 0.00 0.00 1.34; H2 -1.21 0.42 2.12; H3 -1.19 -1.95 0.91; C4 1.46 -0.49 2.50; H5 1.24 -0.05 3.50; C6 1.69 -1.97 2.61; H7 0.91 -2.67 2.90; C8 2.96 -2.32 2.31; H9 3.34 -3.34 2.34; C10 3.81 -1.15 1.93; H11 4.68 -1.01 2.59; C12 2.80 0.04 1.92; H13 3.18 0.92 2.46; Mo(s) 0.35 -0.25 -1.06; Si(s) 0.82 2.10 0.12; Mo(s) -1.47 -2.28 -0.80; Si(s) 4.47 -1.31 0.08; Si(s) 2.70 0.46 0.04"}}, "run_times": ["a search for a fragment's poses with the learned potential PET-MAD (67 atoms): 546 s on 16 vCPUs (AMD EPYC).", "a search for a step's saddles with the learned potential PET-MAD (67 atoms): 1,044 s on 16 vCPUs (AMD EPYC).", "rev-vdW-DF2 search for a saddle and its ends in our DFT code, with the learned potential PET-MAD choosing the steps (67 atoms): 444 s on 16 vCPUs (Intel Xeon).", "rev-vdW-DF2 relaxation of a slab in our DFT code (54 atoms): 20 s on 16 vCPUs (AMD EPYC).", "rev-vdW-DF2 single point on a slab in our DFT code, with a search for lower electronic states, 3 runs (54 to 67 atoms): 17 to 252 s each on 16 vCPUs (AMD EPYC, Intel Xeon).", "r²SCAN+rVV10 single point on a slab in our DFT code, with a search for lower electronic states, 2 runs (54 to 67 atoms): 51 to 122 s each on 16 vCPUs (AMD EPYC).", "optB88-vdW single point on a slab in our DFT code, with a search for lower electronic states, 2 runs (54 to 67 atoms): 41 to 66 s each on 16 vCPUs (Intel Xeon).", "RPBE single point on a slab in our DFT code, with a search for lower electronic states, 2 runs (54 to 67 atoms): 19 to 41 s each on 16 vCPUs (AMD EPYC, Intel Xeon).", "searches for saddles and their ends with a learned potential, and not DFT (67 atoms): 22 s on one shared H100.", "rev-vdW-DF2 force constants of an adsorbate by finite differences in our DFT code, 3 runs (67 atoms): 202 to 323 s each on 16 vCPUs (AMD EPYC)."]}